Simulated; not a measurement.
{"material": "amorphous SiO₂/largely crystalline HfO₂ with an oxide layer of 50% Ba and 50% Te", "family": "dipole layers between amorphous silica and largely crystalline hafnia", "design": {"dopant": "Te", "codopant": "Ba", "share": 50}, "added_cations_1e14_per_cm2": {"Ba": 3.63, "Te": 3.63}, "method": "Learned potentials made this structure. NEP89 quenched the two films, and PET-MAD relaxed them, and then, with every mass set to 25 u, melted the middle of the stack at 5000 K, held it at 3200 K for 4.5 ps, cooled it to 1400 K in 9 ps and then to 100 K, and relaxed it. r²SCAN at 500 eV (PAW, Γ point, dipole correction) then relaxed it for up to 12 steps, towards 0.12 eV/Å. Atoms tagged 0 stayed where the potentials put them, and those tagged 2 moved as one body. The undoped stacks' and crystalline oxides' values were calculated beforehand in the DFT code, with the same PAW files. A threshold shift is the vacuum step of a blank, which is the same stack with a layer of HfO₂, less this stack's.", "check_against_measurements": "This method missed its check: for six elements, differences between mean shifts were 0.32 V off, where 0.25 was allowed and predicting no change gives 0.44. That supports a large change's direction, and not its size. The other quantities are unchecked. No measured shift was compared for Ba. No measured shift was compared for Te.", "limits": "There is no silicon channel, gate metal or fixed charge, and the layer was put at the interface by hand. The potentials have no explicit long-range electrostatics. PET-MAD's energies favour large dipoles more than r²SCAN's do, so it probably exaggerates differences between layers. The slab's free faces can set its gap. The melt's height is fixed by an assumed volume for each oxide, which the added thickness mostly repeats.", "note": "This is one small glass. Its step scatters from glass to glass by 0.6 to 1.2 V, depending on the layer, so only the mean of many is a prediction. A state's shares are as the DFT code divides it among the atoms, and another division would give other shares.", "zero_of_the_shifts": "The blank only adds HfO₂ to HfO₂, which should shift nothing, yet its vacuum step lies 0.26 ± 0.05 V from that of the stack with no layer, for an unknown cause. So the zero of these shifts is unsure by about that much, and those from the blank were mostly more negative than the measured ones.", "threshold_shift_of_all_cells_V": {"mean": -1.042, "standard_error": 0.08, "cells": 127, "mean_from_the_stack_with_no_layer": -0.766}, "r2SCAN": {"vacuum_step_hafnia_less_silica_eV": -1.463, "slab_gap_eV": 3.107, "highest_filled_state_shares": {"Si": 0.02, "O": 0.74, "Hf": 0.02, "Ba": 0.01, "Te": 0.21}, "lowest_empty_state_shares": {"Si": 0.01, "O": 0.43, "Hf": 0.05, "Ba": 0.12, "Te": 0.4}, "threshold_shift_V": -0.619, "largest_force_left_eV_per_angstrom": 0.679, "dopants": {"Ba": {"effective_coordination_number": 4.82, "oxygen_bond_angstrom": 2.64, "share_of_its_oxygens_on_Si": 0.6, "share_of_its_oxygens_on_Hf": 0.4}, "Te": {"effective_coordination_number": 3.37, "oxygen_bond_angstrom": 1.943, "share_of_its_oxygens_on_Si": 0.54, "share_of_its_oxygens_on_Hf": 0.23}}, "Si_O_Si_bridges": 39, "oxygens_on_one_Si": 18, "O_O_bonds": 0}, "structure_from_the_learned_potentials": {"cell_angstrom": [10.5, 10.5, 30.0], "elements": "Si Si Si O O Si O Si O O O O O Si O Si O Si O O O Si O O Si O O O O O Si Si Si O Si Si O Si O O O O Si O Si O O O O O Si Si O O O Si Si O O O Si O O Si O O O O O O O O Hf O O O Hf O O O O O O O O O O O Hf Hf O O O O Hf O Hf Hf Hf Hf Hf O O O O Hf O Hf O Hf Hf O O O O Hf O O Hf O Hf Hf Hf O O Hf Hf O Hf Hf O O O O Hf O O O O O O O O O Ba O O O Ba Ba O Te Te O Te O O O O Te O O O Ba", "tags": "10000010011110101010001000001111110011000001101000111111111011110110100012221221221222211111122111212121121212221121112221122111221221211122122111111111111111111111", "positions_angstrom": [[6.441, 2.341, 17.487], [4.351, 6.326, 8.9], [2.448, 8.462, 8.051], [2.838, 4.144, 6.211], [7.627, 9.33, 5.354], [5.653, 1.527, 7.801], [5.231, 0.704, 9.097], [7.677, 0.293, 6.048], [6.146, 0.677, 6.481], [6.393, 3.603, 18.581], [8.655, 7.488, 12.534], [4.109, 6.603, 10.51], [7.101, 6.754, 16.227], [7.079, 5.138, 6.154], [9.101, 4.799, 12.671], [1.261, 4.443, 6.461], [6.773, 8.525, 10.923], [0.442, 7.311, 6.402], [4.131, 9.519, 10.882], [1.574, 8.473, 6.668], [0.241, 3.421, 5.66], [9.214, 2.897, 5.976], [1.747, 3.724, 10.46], [8.537, 1.519, 5.317], [8.112, 7.9, 5.984], [5.745, 7.101, 8.742], [7.882, 7.853, 7.604], [10.353, 6.924, 7.853], [9.554, 3.96, 10.125], [2.475, 6.676, 18.606], [0.15, 7.411, 9.387], [9.178, 0.858, 11.414], [8.23, 7.707, 10.995], [0.578, 6.041, 10.159], [7.291, 6.694, 8.594], [4.309, 4.074, 6.89], [7.066, 3.387, 11.492], [8.708, 3.738, 11.555], [3.362, 9.729, 8.399], [4.557, 2.524, 7.202], [8.149, 4.062, 5.592], [8.451, 0.153, 7.466], [8.473, 1.536, 8.334], [7.827, 0.392, 12.323], [3.908, 0.056, 9.684], [7.405, 5.312, 7.745], [1.426, 8.41, 9.33], [3.285, 7.091, 7.966], [7.002, 2.208, 8.404], [9.685, 7.836, 5.549], [5.596, 3.2, 12.209], [2.85, 2.7, 11.136], [7.958, 6.406, 10.027], [5.672, 4.06, 13.635], [3.521, 0.05, 14.41], [1.196, 6.573, 17.559], [4.624, 1.161, 14.209], [8.892, 1.122, 9.841], [0.956, 7.853, 16.679], [4.376, 4.826, 8.324], [5.21, 3.76, 15.184], [9.521, 8.277, 10.18], [4.177, 2.518, 15.044], [0.541, 4.479, 9.648], [0.984, 4.418, 8.081], [2.962, 1.29, 10.247], [5.206, 1.686, 12.74], [9.368, 2.627, 7.574], [10.355, 10.404, 11.745], [7.318, 6.586, 5.419], [1.026, 5.926, 5.823], [5.529, 4.662, 5.964], [1.283, 9.868, 20.558], [3.795, 6.349, 22.86], [6.283, 1.103, 24.619], [3.796, 9.848, 22.862], [6.801, 2.931, 20.641], [6.325, 6.349, 22.663], [1.078, 6.345, 22.684], [5.328, 4.547, 21.024], [6.282, 4.6, 24.617], [3.483, 1.095, 24.68], [5.208, 1.235, 20.838], [8.722, 8.097, 24.683], [1.037, 4.596, 24.64], [6.282, 8.105, 24.613], [9.052, 2.842, 22.868], [8.816, 10.356, 15.039], [6.567, 9.726, 20.533], [3.848, 8.064, 19.388], [5.282, 6.613, 18.751], [7.872, 6.258, 18.913], [2.689, 9.78, 18.869], [6.324, 9.856, 22.659], [2.334, 6.346, 24.263], [1.185, 5.228, 16.642], [1.438, 6.203, 20.615], [9.191, 4.677, 19.407], [10.17, 1.094, 23.163], [9.078, 0.863, 19.145], [7.575, 9.847, 24.247], [5.112, 7.982, 21.017], [1.079, 9.847, 22.682], [6.515, 3.239, 16.072], [2.515, 4.612, 20.824], [2.334, 2.844, 24.263], [4.782, 5.045, 16.032], [10.167, 4.594, 23.165], [10.418, 9.637, 19.012], [7.575, 6.347, 24.25], [2.334, 9.846, 24.264], [9.052, 9.845, 22.866], [10.395, 8.055, 21.043], [2.527, 0.963, 20.883], [6.327, 2.845, 22.66], [1.644, 2.852, 20.49], [2.448, 8.047, 20.825], [7.639, 0.909, 20.676], [7.575, 2.843, 24.249], [3.482, 8.096, 24.679], [4.914, 4.598, 23.144], [6.267, 5.528, 17.382], [6.423, 6.222, 20.586], [1.079, 2.84, 22.681], [3.798, 2.847, 22.864], [9.14, 8.009, 19.479], [3.933, 0.943, 19.281], [9.442, 2.353, 12.093], [4.912, 8.1, 23.141], [4.915, 1.098, 23.143], [5.2, 9.599, 19.022], [1.038, 8.098, 24.64], [8.721, 4.593, 24.681], [10.418, 4.8, 21.036], [10.168, 8.096, 23.165], [7.789, 4.723, 20.928], [8.668, 2.809, 19.668], [0.034, 6.46, 18.84], [1.039, 1.098, 24.64], [8.725, 1.093, 24.682], [10.482, 1.069, 20.828], [9.052, 6.346, 22.871], [3.481, 4.598, 24.678], [7.934, 9.538, 18.895], [0.912, 4.279, 13.53], [9.156, 4.212, 17.273], [2.772, 2.457, 18.877], [6.344, 8.152, 13.936], [1.309, 10.195, 16.556], [2.044, 10.042, 12.379], [5.098, 1.478, 17.661], [7.89, 1.134, 14.113], [0.328, 3.372, 17.065], [4.318, 3.493, 11.221], [7.361, 6.603, 13.755], [6.105, 0.595, 14.779], [2.278, 2.358, 12.586], [7.691, 1.358, 17.606], [7.667, 7.992, 20.862], [5.154, 7.802, 11.76], [6.224, 6.181, 12.189], [0.611, 3.802, 18.905], [10.422, 1.556, 17.719], [6.622, 9.32, 16.586]]}, "structure_after_r2SCAN": {"cell_angstrom": [10.5, 10.5, 30.0], "elements": "Si Si Si O O Si O Si O O O O O Si O Si O Si O O O Si O O Si O O O O O Si Si Si O Si Si O Si O O O O Si O Si O O O O O Si Si O O O Si Si O O O Si O O Si O O O O O O O O Hf O O O Hf O O O O O O O O O O O Hf Hf O O O O Hf O Hf Hf Hf Hf Hf O O O O Hf O Hf O Hf Hf O O O O Hf O O Hf O Hf Hf Hf O O Hf Hf O Hf Hf O O O O Hf O O O O O O O O O Ba O O O Ba Ba O Te Te O Te O O O O Te O O O Ba", "tags": "10000010011110101010001000001111110011000001101000111111111011110110100012221221221222211111122111212121121212221121112221122111221221211122122111111111111111111111", "positions_angstrom": [[7.598, 1.654, 17.139], [4.351, 6.326, 8.9], [2.448, 8.462, 8.051], [2.838, 4.144, 6.211], [7.627, 9.33, 5.354], [5.653, 1.527, 7.801], [5.256, 0.664, 9.084], [7.677, 0.293, 6.048], [6.146, 0.677, 6.481], [7.714, 2.896, 18.231], [8.645, 7.179, 12.554], [4.072, 6.548, 10.506], [8.257, 6.072, 15.838], [7.079, 5.138, 6.154], [9.198, 4.551, 12.658], [1.261, 4.443, 6.461], [6.8, 8.406, 11.046], [0.442, 7.311, 6.402], [4.179, 9.417, 10.889], [1.574, 8.473, 6.668], [0.241, 3.421, 5.66], [9.214, 2.897, 5.976], [1.968, 3.713, 10.45], [8.537, 1.519, 5.317], [8.112, 7.9, 5.984], [5.745, 7.101, 8.742], [7.882, 7.853, 7.604], [10.353, 6.924, 7.853], [9.75, 3.846, 10.108], [3.735, 5.814, 18.278], [0.183, 7.37, 9.405], [9.645, 0.721, 11.182], [8.255, 7.585, 11.044], [0.658, 6.005, 10.171], [7.291, 6.694, 8.594], [4.309, 4.074, 6.89], [7.332, 3.09, 11.329], [8.932, 3.498, 11.498], [3.362, 9.729, 8.399], [4.557, 2.524, 7.202], [8.149, 4.062, 5.592], [8.451, 0.153, 7.466], [8.473, 1.536, 8.334], [8.551, -0.052, 12.206], [3.958, -0.02, 9.703], [7.405, 5.312, 7.745], [1.44, 8.371, 9.322], [3.285, 7.091, 7.966], [7.002, 2.208, 8.404], [9.685, 7.836, 5.549], [5.918, 2.815, 12.097], [3.01, 2.645, 11.172], [7.975, 6.353, 10.001], [6.1, 3.613, 13.534], [4.359, -0.495, 14.319], [2.468, 5.729, 17.214], [5.455, 0.616, 14.106], [8.948, 1.107, 9.788], [2.211, 6.997, 16.31], [4.376, 4.826, 8.324], [6.007, 3.182, 15.108], [9.554, 8.19, 10.269], [5.05, 1.884, 15.095], [0.707, 4.444, 9.673], [0.984, 4.418, 8.081], [3.062, 1.221, 10.328], [5.684, 1.259, 12.602], [9.368, 2.627, 7.574], [11.01, 10.471, 11.106], [7.318, 6.586, 5.419], [1.026, 5.926, 5.823], [5.529, 4.662, 5.964], [2.502, 8.99, 20.212], [5.026, 5.497, 22.497], [7.514, 0.251, 24.256], [5.026, 8.997, 22.498], [8.044, 2.104, 20.292], [7.556, 5.498, 22.299], [2.309, 5.493, 22.32], [6.578, 3.71, 20.656], [7.513, 3.748, 24.253], [4.714, 0.243, 24.317], [6.445, 0.419, 20.495], [9.953, 7.245, 24.319], [2.268, 3.744, 24.276], [7.513, 7.254, 24.249], [10.283, 1.99, 22.505], [9.645, 9.528, 14.624], [7.805, 8.895, 20.171], [5.074, 7.204, 19.088], [6.561, 5.842, 18.454], [9.143, 5.426, 18.504], [3.909, 8.886, 18.589], [7.555, 9.004, 22.295], [3.565, 5.494, 23.9], [2.484, 4.383, 16.311], [2.687, 5.285, 20.258], [10.438, 3.812, 18.967], [11.401, 0.242, 22.799], [10.271, 0.033, 18.708], [8.806, 8.995, 23.884], [6.364, 7.161, 20.677], [2.31, 8.995, 22.319], [7.479, 2.633, 15.754], [3.727, 3.673, 20.448], [3.565, 1.993, 23.899], [5.795, 4.461, 16.037], [11.398, 3.742, 22.802], [11.638, 8.818, 18.659], [8.806, 5.495, 23.886], [3.565, 8.994, 23.9], [10.282, 8.993, 22.503], [11.62, 7.24, 20.668], [3.79, 0.112, 20.595], [7.558, 1.993, 22.297], [2.8, 1.908, 20.158], [3.676, 7.161, 20.512], [8.882, 0.069, 20.3], [8.806, 1.991, 23.886], [4.713, 7.244, 24.316], [6.144, 3.747, 22.78], [7.534, 4.801, 17.065], [7.692, 5.381, 20.241], [2.31, 1.988, 22.317], [5.029, 1.996, 22.501], [10.384, 7.184, 19.093], [5.131, 0.08, 18.971], [9.764, 2.162, 12.016], [6.143, 7.248, 22.778], [6.146, 0.247, 22.779], [6.386, 8.805, 18.696], [2.269, 7.246, 24.277], [9.952, 3.741, 24.317], [11.624, 3.953, 20.654], [11.399, 7.245, 22.802], [9.05, 3.885, 20.526], [9.897, 1.953, 19.268], [1.29, 5.611, 18.473], [2.27, 0.246, 24.276], [9.956, 0.241, 24.318], [11.732, 0.255, 20.424], [10.283, 5.494, 22.507], [4.712, 3.746, 24.314], [9.14, 8.717, 18.5], [0.974, 4.2, 13.705], [10.572, 3.313, 16.797], [3.692, 1.308, 18.396], [6.412, 7.612, 14.094], [2.673, 9.384, 16.357], [2.341, 10.195, 12.59], [6.264, 0.825, 17.457], [8.799, 0.518, 14.013], [1.775, 2.444, 16.755], [4.577, 3.214, 11.256], [7.376, 6.094, 13.595], [6.978, 0.06, 14.537], [2.446, 2.366, 12.648], [8.818, 0.624, 17.122], [8.914, 7.158, 20.473], [5.17, 7.623, 11.774], [6.149, 5.957, 12.024], [1.858, 2.94, 18.578], [11.556, 0.695, 17.264], [7.642, 8.605, 16.271]]}, "run_times": ["melt and quench of 2 cells with the learned potential PET-MAD, 64 runs (164 atoms): 2,436 to 5,922 s each on 4 vCPUs (AMD EPYC, Intel Xeon).", "r²SCAN relaxation, 127 runs (164 atoms): 134 to 1,048 s each on 16 vCPUs (AMD EPYC, Intel Xeon).", "HSE06 single point, 4 runs (164 atoms): 400 to 877 s each on 16 vCPUs (AMD EPYC, Intel Xeon)."]}